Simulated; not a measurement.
{"property": "XPS core-level shifts at a defect", "host": "silicon", "formula": "Si", "space_group": "Fd-3m", "defect": "B on a site of Si next to an interstitial C", "symbol": "B_Si–C_i(+1)", "charge": 1, "series": ["Core-level shifts of C in silicon", "Core-level shifts of the host's atoms around a guest on a site of Si next to an interstitial C in silicon"], "method": "Every value is calculated by DFT, and not measured, in the plane-wave PAW program VASP 6.6.1. The cell has 216 sites, on a lattice from r²SCAN in our DFT code, with one mean-value k-point, a cutoff of 410 eV and the PAW files B_GW, C and Si_GW. The start is the lowest state of this charge in an earlier search of many sites, shapes and spins, in r²SCAN and HSE06. Its relaxation is in the meta-GGA r²SCAN, as a closed shell. That state's bonds, charges and core levels are used to choose at most three atoms, within 5.5 Å of the defect. On that structure, r²SCAN, the screened hybrid HSE06 and the GGA PBEsol give each one's binding energy as the difference of two total energies (ΔSCF), without and with a whole core hole. Its electron leaves the cell, the valence electrons relax, and the atoms and the other core electrons are held. The hole has no spin, and there is no spin–orbit coupling. Such an energy holds a constant of the PAW file, so only its shift is given, from a reference in the same supercell. Our own code aligns each cell with the perfect one by its far atoms' core levels, and takes out the potential of a charged defect's images, as Kumagai and Oba's point charges (Phys. Rev. B 89, 195205) in the crystal's calculated static permittivity. The warm-ups start from neutral atoms' density, which in a charged cell draws a harmless warning from VASP's mixer (BRMIX).", "definitions": "A positive shift is to a higher binding energy. It's that between two peaks of one sample, with one Fermi level, in the limit of few defects. A defect that moves the Fermi level also moves all the peaks together, which isn't counted. A charged defect's own potential is counted, with no screening by free carriers or by a nearby defect of the other sign. The initial-state part is from the Kohn–Sham core level in the ground state, and the screening part is the rest, which is negative where the electrons screen the hole better than at the reference. The final state is the one that an SCF with a closed shell reached, and there are no satellites, widths or intensities. Few atoms lie beside a dilute defect, so a shift doesn't show that its peak could be seen. A small v is a vacancy.", "lab_check": "This method missed its lab check, whose mark was a mean miss of 25%. On 36 shifts of a host's atom with one or two known bonds changed, r²SCAN's mean miss was 0.63 eV, or 56% of the measured shifts' mean size (59% in HSE06 and 52% in PBEsol). Of the 34 that were measured at 0.3 eV or more, it gave 33 the right sign and 1 almost no shift, but it gave the smaller shift of Si–H in silicon the wrong sign. All are lines of O, C, Si, Ge or As, so no metal's line was checked, and none was measured at a lone defect in a bulk crystal. They are of the same bond at a surface, at an interface or in a film, where its strain, screening and charge differ. Our shift was too large in 13 of the 14 where our defect was charged (mostly O–H), and too small in 15 of the 22 where it was neutral. On 6 shifts between two forms of a guest, mostly in heavily doped or implanted samples, r²SCAN's mean miss was 2.55 eV (89%), with every sign right. Most of that miss is from two shifts in SiO₂ between forms of opposite charge, which it made about 2.5 times too large.", "known_error": "In our tests in r²SCAN, a cell about twice as large moved 35 shifts at 16 charged defects by a mean 0.02 eV (1.5% of their mean size) and at most 0.08, and 12 shifts at 6 neutral ones by a mean 0.04 eV (6%) and at most 0.15, at a deep defect in silicon. A cutoff of 600 eV with harder PAW files for the light elements moved 20 shifts by a mean 0.01 eV (0.7%). Like atoms' core levels in the perfect cells differ by up to 0.04 eV, and mostly by under 0.01, so a shift of under 0.1 eV means little. Searching 61 defects again, with three times the random moves, found a lower state at 7 of their 183 stable charges (4%).", "notes": ["With one k-point, atoms that should be alike beside a deep defect in silicon can differ in their places and shifts, and the most shifted of them is the one given. ", "In our test on one pair of gas molecules, the frozen core of this PAW file for B made the B 1s shift 7% larger than all-electron ΔSCF's in PySCF.", "In our tests on a few gas molecules, the frozen core of this PAW file for Si made Si 2p shifts about 10% larger than all-electron ΔSCF's in PySCF with bonds to F or Cl, and about 20% with bonds to O."], "lines": [{"line": "B 1s", "atom": "B1", "which": "the defect's own B", "neighbours_in_r²SCAN": "1 C at 1.42 Å and 1 Si at 1.91 Å", "against": "the line of B_Si(-1) in the same crystal", "no_value": {"r²SCAN": "With the core hole, the far atoms feel about half of the usual charge or less, by a rough test of ours. So unless a filled defect level is only polarised, the valence band may have given the defect much of an electron, leaving a hole spread over the cell, whose energy this cell can't give."}}, {"line": "C 1s", "atom": "C2", "which": "the defect's own C", "neighbours_in_r²SCAN": "1 B at 1.42 Å and 3 Si at 2.04 to 2.05 Å", "against": "the line of C_Si(0) in the same crystal", "shift_eV": {"r²SCAN": 0.23, "HSE06": 0.22, "PBEsol": 0.16}, "agreement_between_methods": "The three methods agree on the sign. They span 0.07 eV, or 34% of their mean size.", "parts_in_r²SCAN_eV": {"initial_state": -0.08, "screening": 0.31}, "alignment_and_images_included_in_r²SCAN_eV": 0.24, "reference_sites_in_r²SCAN": [{"neighbours": "4 Si at 2.01 to 2.02 Å"}]}, {"line": "Si 2p", "atom": "Si6", "which": "the Si whose bonds the defect changes most, or one of several such, which is on or near a site of its own, 2.0 Å from the nearest part of the defect", "neighbours_in_r²SCAN": "1 C at 2.05 Å, 3 Si at 2.35 to 2.40 Å and 1 B at 2.65 Å", "against": "the line of Si in the perfect crystal", "shift_eV": {"r²SCAN": 1.12, "HSE06": 1.15, "PBEsol": 1.03}, "agreement_between_methods": "The three methods agree on the sign. They span 0.12 eV, or 11% of their mean size.", "parts_in_r²SCAN_eV": {"initial_state": 1.11, "screening": 0.01}, "alignment_and_images_included_in_r²SCAN_eV": 0.2, "reference_sites_in_r²SCAN": [{"neighbours": "4 Si at 2.36 Å"}]}], "structure_in_r²SCAN": {"shape": "One B lies 0.86 Å from a 4-fold site of Si, with 1 C at 1.42 Å and 1 Si at 1.91 Å. One C lies 0.56 Å from a 4-fold site of Si, with 1 B at 1.42 Å and 3 Si at 2.04 to 2.05 Å. Those two atoms are 1.42 Å apart.", "largest_force_eV_per_Å": 0.03, "triplet_above_the_closed_shell_at_this_structure_and_k_point_eV": 0.87, "nearest_and_most_shifted_atoms": {"columns": "atom, x, y and z (Å from the defect's middle), and initial-state shift (eV; B 1s, C 1s and Si 2p) from its own site in the perfect crystal, or for one of the defect's own atoms from its reference", "rows": ["B1 0.407 -0.419 -0.407 +2.30", "C2 -0.406 0.419 0.407 -0.08", "Si3 1.507 -1.518 -1.507 +0.26", "Si4 1.050 1.419 1.417 +1.09", "Si5 -1.417 1.419 -1.050 +1.10", "Si6 -1.413 -1.053 1.413 +1.11", "Si7 -0.089 -2.730 -2.727 +0.35", "Si8 2.727 -2.730 0.089 +0.35", "Si9 2.723 0.088 -2.723 +0.36", "Si10 -0.146 2.845 2.845 +0.26", "Si11 -2.845 2.845 0.146 +0.26", "Si12 -2.843 0.143 2.843 +0.27", "Si13 2.546 2.745 0.082 +0.39", "Si14 -0.081 2.745 -2.545 +0.39", "Si15 2.543 0.081 2.743 +0.40", "Si16 -2.742 0.080 -2.543 +0.40", "Si17 -0.079 -2.545 2.744 +0.40", "Si18 -2.743 -2.545 0.079 +0.40"]}, "references": {"B_Si(-1)": "One B lies on a 4-fold site of Si, with 4 Si at 2.08 to 2.09 Å.", "C_Si(0)": "One C lies on a 4-fold site of Si, with 4 Si at 2.01 to 2.02 Å."}, "primitive_cell_Å": ["0.0000 2.7221 -2.7221", "-2.7221 -2.7221 0.0000", "0.0000 2.7221 2.7221"], "supercell_matrix": [[-3, -6, -3], [-3, 0, 3], [-3, 0, -3]], "nearest_image_Å": 16.3}, "run_times": ["r²SCAN relaxation in VASP, with core levels and a triplet's single point, 2 runs (216 to 217 atoms): 968 to 981 s each on 16 vCPUs (Intel Xeon).", "r²SCAN relaxation of the perfect cell in VASP, with core levels and Bader charges (216 atoms): 645 s on 16 vCPUs (AMD EPYC).", "r²SCAN relaxation in VASP, with core levels, a triplet's single point and Bader charges (216 atoms): 1,351 s on 16 vCPUs (AMD EPYC).", "r²SCAN single point in VASP, and its Bader charges in critic2 (216 atoms): 600 s on 16 vCPUs (AMD EPYC).", "r²SCAN single points without a core hole and with each, in VASP, from a semilocal warm-up, 4 runs (216 to 217 atoms): 972 to 3,075 s each on 16 vCPUs (AMD EPYC, Intel Xeon).", "HSE06 single point without a core hole, in VASP, from a semilocal warm-up, 3 runs (216 to 217 atoms): 1,360 to 2,071 s each on 16 vCPUs (AMD EPYC).", "HSE06 single point with a core hole, in VASP, from a semilocal warm-up, 4 runs (216 to 217 atoms): 1,426 to 2,372 s each on 16 vCPUs (AMD EPYC).", "PBEsol single points without a core hole and with each, in VASP, from a semilocal warm-up, 3 runs (216 to 217 atoms): 415 to 2,132 s each on 16 vCPUs (AMD EPYC).", "PBEsol single point without a core hole, in VASP, from a semilocal warm-up (216 atoms): 205 s on 16 vCPUs (AMD EPYC)."]}